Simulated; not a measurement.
{"formula": "AlVO3", "space_group": "Pnma", "property": "effective masses", "method": {"name": "r²SCAN+U without spin–orbit coupling or phonons, as the bare bands' conductivity masses, averaged over each edge's carriers at 300 K", "program": "The DFT code and BoltzTraP2 26.3.1"}, "notes": ["A carrier's mass is the harmonic mean over directions.", "The distance to the next band is the least at one k-point, among the states within 0.1 eV of the edge.", "A density-of-states mass is that of one band with both spins which would hold as many carriers.", "The moments are held in their order, which a real crystal may have lost at 300 K. Another order, even of nearly the same energy, can halve or double a heavy mass.", "These masses can depend strongly on the U, and with the same U two codes differed by a quarter in one of our tests. Real carriers in such a crystal may hop as small polarons, which are left out.", "Coordinates of k are in the reciprocal axes of the conventional cell.", "The remaining notes are on the crystal's structure and ground state.", "In our tests on oxides, the gap in r²SCAN with a U missed measured ones by 0.5 eV on average, and was about as often too wide as too narrow.", "r²SCAN+U can choose the wrong magnetic order, or give one to a crystal that really has none."], "caution": "Some of these results are doubtful; see the notes after them.", "values": {"electron_mass_mₑ": 2.5, "electron_masses_by_direction_mₑ": {"along b": 1.4, "along a": 2.6, "along c": 9.1}, "electron_density_of_states_mass_mₑ": 2.4, "effective_density_of_conduction_states_at_300_K_per_cm3": 9.6e+19, "conduction_bottom_at": "Γ", "distance_to_the_next_conduction_band_of_its_spin_eV": 0.0, "distance_to_the_conduction_bottom_of_the_other_spin_eV": 1.18, "hole_mass_mₑ": 5.2, "hole_masses_by_direction_mₑ": {"along a": 4.0, "along b": 4.7, "along c": 8.6}, "hole_density_of_states_mass_mₑ": 5.1, "effective_density_of_valence_states_at_300_K_per_cm3": 2.9e+20, "valence_top_at": "zone-boundary point k = (0, 0.5, 0.5)", "distance_to_the_next_valence_band_of_its_spin_eV": 0.0, "distance_to_the_valence_top_of_the_other_spin_eV": 1.62}, "structure": {"cell": {"a": 5.159, "b": 6.901, "c": 4.992}, "sites": [["Al", "4a", 0, 0, 0], ["V", "4c", 0.0578, 0.25, 0.4908], ["O", "4c", 0.4349, 0.25, 0.3864], ["O", "8d", 0.1733, 0.5548, 0.3329]], "relaxed_in": "r²SCAN+U (U = 1 eV on V)", "starting_structure": "a calculated one from the Open Quantum Materials Database"}, "ground_state": {"method": "r²SCAN+U", "program": "dft", "energy_above_hull_meV_per_atom": 88, "magnetic_order": "ferromagnetic"}, "notes_on_the_results": {"notes": ["Two bands of one spin meet at the valence top.", "The gap of these bands, 1.71 eV, is well under HSE06's, 3.21, but HSE06 can overstate the gaps of such compounds, so either may be the nearer.", "The remaining notes are on the crystal's structure and ground state.", "Another structure of this formula, one from the Materials Project in space group R-3, lies 65 meV per atom below the crystal.", "The gap depends on the magnetic order: on the k-points of the final runs in r²SCAN+U, an order with opposed spins at +5.8 meV per V has a gap about 0.3 eV wider than the given order's."], "on_the_method": {"known_error": "We have no test on magnets or on bands as narrow as its holes', whose masses depend strongly on the functional and the U, and whose real carriers often hop as small polarons."}}, "run_times": {"this_property": ["r²SCAN+U single point with band energies, 5 runs (20 atoms, 240 k-points, spin-polarised): from 21 s (bands at 60 k-points) to 37 s (bands at 320 k-points) on 16 vCPUs (AMD EPYC), summing to 2.5 min.", "BoltzTraP2, band interpolation and Boltzmann transport (20 atoms, 10 bands, 552 irreducible k-points): 8 s on 4 vCPUs (Intel Xeon).", "Together these used 40 vCPU-minutes."]}}